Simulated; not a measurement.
{"formula": "Sc8C2O", "space_group": "C2/m", "property": "magnetic ground state among collinear orders", "method": {"name": "r²SCAN", "program": "dft", "known_error": "On metals with no moment on V to Ni or in an f shell in our tests, it told rightly whether a magnet has a net moment or is an antiferromagnet in 4 of 7, gave moments to 7 of 18 that have no magnetic order, and made weak magnets' moments several times too large. Its competing phases and elements may have used any of our builds. Put on one zero, their energies agreed within 0.13 meV per atom in nine of ten, but about one magnetic run in fifty ended in another state."}, "notes": ["The moments are spins alone, and a site's is that within a sphere whose radius is about 0.4 of its atom's shortest bond.", "A label such as Sc1 counts that element's sites, in the structure's order."], "caution": "Some of these results are doubtful; see the notes after them.", "structure": {"cell": {"a": 11.241, "b": 6.651, "c": 5.616, "beta": 107.5}, "sites": [["Sc", "4i", 0.1256, 0, 0.7605], ["Sc", "4i", 0.3722, 0, 0.2651], ["Sc", "8j", 0.132, 0.2411, 0.2657], ["C", "4i", 0.2505, 0, 0.5098], ["O", "2a", 0, 0, 0]], "relaxed_in": "r²SCAN", "starting_structure": "a calculated one from the Alexandria database"}, "values": {"magnetic_order": "antiferromagnetic", "kind_of_order_is_decided_in_this_method": false, "net_moment_μB_per_formula_unit": 0.0, "site_moments_μB": {"Sc1": [0.11, -0.11], "Sc2": [0.21, -0.21], "Sc3": [0.18, -0.18], "C": [0.07, -0.07]}, "list_of_orders": [{"order": "spins opposed in all of the Sc2–Sc2 pairs at 3.26 Å, all of the Sc2–Sc3 pairs at 3.40 Å and none of the Sc3–Sc3 pairs at 4.73 Å", "energy_meV_per_magnetic_atom": -1.7}, {"order": "spins opposed in all of the Sc1–Sc3 pairs at 3.22 Å, none at 3.24 Å, none of the Sc2–Sc2 pairs at 3.26 Å, half of the Sc2–Sc3 pairs at 3.40 Å, all of the Sc1–Sc1 pairs at 4.43 Å and all of the Sc3–Sc3 pairs at 4.73 Å (0.2 μB on only 1/4 of the Sc)", "energy_meV_per_magnetic_atom": -0.2}, {"order": "spins opposed in none of the Sc1–Sc3 pairs at 3.22 Å, none at 3.24 Å, all of the Sc2–Sc2 pairs at 3.26 Å, half of the Sc2–Sc3 pairs at 3.40 Å, all of the Sc1–Sc1 pairs at 4.43 Å and all of the Sc3–Sc3 pairs at 4.73 Å (0.2 μB on only half of the Sc)", "energy_meV_per_magnetic_atom": -0.1}, {"order": "parallel spins (0.2 μB on only half of the Sc)", "energy_meV_per_magnetic_atom": 0}]}, "ground_state": {"method": "r²SCAN", "program": "dft", "energy_above_hull_meV_per_atom": 91}, "notes_on_the_results": {"notes": ["By their coarse meshes of k-points, the list's energies can be several meV off.", "The magnetic order is undecided, since the lowest states are too close to rank with confidence. One of them has a net moment of 3.8 μB per formula unit, and the values are for another. Spins are parallel out to 3.21 Å, and opposed in half of the Sc1–Sc3 pairs at 3.23 Å and in all of the Sc2–Sc2 pairs at 3.27 Å. The pairs that O bridges at over 140° are Sc–O–Sc at 4.45 Å (180°) and 4.76 Å (180°), all parallel. DFT often gives a metal weak moments that the real one lacks, so this one's may not be real.", "This is the lowest state found from 27 collinear starts. The list's distances and energies, per Sc, are from rougher runs with fewer k-points, on the structure relaxed from parallel spins. The order that ends lowest has all of Sc1–Sc3 at 3.22 Å, none at 3.24 Å, all of Sc2–Sc2 at 3.26 Å, all of Sc2–Sc3 at 3.40 Å, none of Sc1–Sc1 at 4.43 Å and none of Sc3–Sc3 at 4.73 Å opposed. With the two compared states relaxed and with the full k-points, this state lies 3.7 meV per Sc below parallel spins. The list leaves out further states, from +3.9 up."]}}